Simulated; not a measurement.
{"formula": "LiUTiS4", "space_group": "Imma", "property": "Bader charges", "method": {"name": "r²SCAN, with Bader's analysis of the density", "program": "our DFT code", "known_error": "In our tests on over 100 crystals, our DFT code's and VASP's mean charges of an element differed by 0.01 e in the median, and by about 0.3 e at most, in perchlorates, where our DFT code's match a calculation with all the electrons."}, "notes": ["A Bader charge is not an oxidation state: in a salt it's usually smaller, and in an alloy it also counts how the atoms share the space.", "Our own script averages the atoms' charges, and gives any maximum of the density on a bond between two like atoms of a non-metal or metalloid to those atoms.", "Electrons between the atoms, as in an electride, count as an atom's unless the density has a maximum there.", "The values leave out spin–orbit coupling.", "The remaining notes are on the crystal's structure and ground state.", "A partly filled 5f shell has several states in r²SCAN, and a calculation can end in one that is up to 0.1 eV per atom above the lowest, with another gap and another ranking of the magnetic orders.", "The ground state's moments on uranium are the spins alone, without the orbital moments that spin–orbit coupling brings. The real moments on uranium, and their order, may be quite different, or they may vanish.", "r²SCAN puts the filled 5f levels of uranium too high and the empty ones too low, which can close a gap, and then makes its magnetic order unreliable.", "Without a U, r²SCAN can turn an insulating sulfide or selenide with moments into a metal, as r²SCAN did GaV₄S₈ in our tests, though most such metals had no gap in HSE06 either.", "r²SCAN can give a metal moments that are too large, or that the real one lacks, and can choose the wrong order."], "structure": {"cell": {"a": 7.261, "b": 8.034, "c": 10.516}, "sites": [["Li", "4e", 0, 0.25, 0.6392], ["U", "4a", 0, 0, 0], ["Ti", "4c", 0.25, 0.25, 0.25], ["S", "8h", 0, 0.0352, 0.2543], ["S", "8i", 0.2467, 0.25, 0.0119]], "relaxed_in": "r²SCAN", "starting_structure": "a calculated one from the Alexandria database"}, "values": {"mean_charges_e": {"Li": 0.9, "U": 2.09, "Ti": 1.75, "S": -1.18}, "mean_basin_volumes_Å3": {"Li": 4.0, "U": 19.5, "Ti": 9.8, "S": 30.0}}, "ground_state": {"method": "r²SCAN", "program": "our DFT code", "energy_above_hull_meV_per_atom": 35, "magnetic_order": "ferromagnetic"}, "run_times": {"this_property": ["Our DFT code, r²SCAN single point with Bader charges (14 atoms, 288 k-points, spin-polarised): 32 s on 16 vCPUs (Intel Xeon)."]}}